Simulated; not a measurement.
{"formula": "Ir2AuZn3", "space_group": "Cmmm", "property": "surface energy and work function", "of": {"face": "(1 3 1)", "termination": "Ir2AuZn3, with Ir2AuZn3 at 2.17 Å beneath it as cut"}, "method": {"name": "r²SCAN on a slab", "program": "dft", "known_error": "In our r²SCAN tests, work functions were 0.2 eV too low on average and up to 0.7 (37 faces of 16 crystals), and five elements' mean surface energies within 21% of measurement; compounds' are untested."}, "notes": ["The surface stress is rough: in our test on one face of a metal, it went from 0.8 to 1.9 N/m with the mesh and the thickness.", "The cut breaks 20.5 Ir–Zn (2.59 to 2.64 Å), 10.3 Au–Zn (2.63 to 2.73 Å), 7.7 Zn–Zn (2.84 to 3.07 Å), 5.1 Ir–Au (2.95 Å), 2.6 Au–Au (3.15 Å) and 2.6 Ir–Ir (3.08 Å) bonds per nm², for the two new faces together.", "The slab is bare and stoichiometric. A learned potential (PET-OMat) chose its cut and starting positions, from which r²SCAN relaxed it. A reconstruction may have been missed, and no other thickness was tried.", "The values leave out spin–orbit coupling."], "values": {"surface_energy_J_per_m2": 1.67, "work_function_eV": 5.04, "tensile_surface_stress_averaged_over_directions_N_per_m": 3.7, "outer_atoms_move_out_from_slab_middle_A": {"Zn": {"least": 0.08, "greatest": 0.19}, "Ir": -0.17, "Au": 0.15}}, "structure": {"cell": {"a": 4.218, "b": 12.714, "c": 3.15}, "sites": [["Ir", "4i", 0, 0.3382, 0], ["Au", "2a", 0, 0, 0], ["Zn", "2c", 0.5, 0, 0.5], ["Zn", "4j", 0, 0.1751, 0.5]], "relaxed_in": "r²SCAN", "starting_structure": "a calculated one from the Alexandria database", "slab": {"atoms": 30, "thickness_A": 10.8, "surface_cell": {"a": 5.26, "b": 7.4, "gamma": 88.5}}}, "ground_state": {"method": "r²SCAN", "program": "dft", "energy_above_hull_meV_per_atom": 0, "magnetic_order": "none"}, "run_times": {"this_property": ["The learned potential PET-OMat, first guess at the structure, which DFT may not use (6 atoms): 12 s on 4 vCPUs (Intel Xeon).", "The learned potential PET-OMat, screening and relaxations of candidate slabs, 3 runs (at most 112 atoms): from 26 s (1 face) to 3.5 min (13 faces) on 16 vCPUs, summing to 4.5 min.", "r²SCAN relaxation in a fixed cell, 4 runs (cell with vacuum): from 24 s (12 atoms, 108 k-points, 3 steps) to 97 s (48 atoms, 36 k-points, 4 steps) on 16 vCPUs (Intel Xeon), summing to 3.8 min.", "r²SCAN single point, 7 runs: from 18 s (6 atoms, 2,574 k-points) to 2.8 min (48 atoms, 90 k-points, cell with vacuum) on 16 vCPUs (Intel Xeon), summing to 7.6 min.", "r²SCAN single point (12 atoms, 234 k-points, cell with vacuum): 2.9 min on 4 vCPUs (Intel Xeon).", "Together these used 4.4 vCPU-hours.", "These runs were for 4 cuts of its faces together."]}}